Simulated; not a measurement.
{"formula": "TmPt3", "space_group": "Pm-3m", "property": "relaxed structure and ground state", "method": {"name": "LAK", "program": "VASP 6.6.1", "in_general": "The crystal is relaxed with density functional theory in VASP, a plane-wave PAW code, using LAK, a meta-GGA functional, with spin. DFT starts from a learned potential's guess (PET-MAD or PET-OMat) where that lies near the starting structure, and from the starting structure too where the guess goes far. A few collinear magnetic orders are tried wherever a moment survives, and the relaxation keeps the starting symmetry unless such an order lowers it. All this is at 0 K, for perfectly ordered crystals, without zero-point energy, spin–orbit coupling, a Hubbard U or long-range dispersion forces. VASP gives the energies, forces and stresses, and our own optimiser moves the atoms and the cell, with the stress corrected for the finite cutoff.", "caveats": ["Holding 4f in the core can leave false steps in formation energy against La and Lu, which keep it in the valence. We haven't measured them in LAK. A frozen 4f shell overstates the lanthanides' contraction. In our r²SCAN tests against measured cells, insulators' volumes were typically 2% too large with Pr or Nd and 1 to 2% too small with Dy to Tm, against 0.5% too large with Y, La or Lu.", "Our PAW files hold the 4f electrons of Tm in the core, as those of a trivalent ion, so its 4f moments and levels are left out unless a method treats that shell by name."]}, "notes": ["Tm is calculated as trivalent, with its 4f electrons held in the core, so their moment and levels are left out.", "Holding 4f in the core can leave false steps in formation energy against La and Lu, which keep it in the valence. We haven't measured them in LAK. A frozen 4f shell overstates the lanthanides' contraction. In our r²SCAN tests against measured cells, insulators' volumes were typically 2% too large with Pr or Nd and 1 to 2% too small with Dy to Tm, against 0.5% too large with Y, La or Lu."], "structure": {"cell": {"a": 4.119}, "sites": [["Tm", "1a", 0, 0, 0], ["Pt", "3c", 0, 0.5, 0.5]], "relaxed_in": "LAK", "starting_structure": "a measured one from the Crystallography Open Database", "before_relaxation": {"space_group": "Pm-3m", "cell": {"a": 4.04}, "sites": [["Tm", "1a", 0, 0, 0], ["Pt", "3c", 0, 0.5, 0.5]]}}, "values": {"volume_Å3_per_atom": 17.47, "density_g_per_cm3": 17.92, "formation_energy_eV_per_atom": -1.093, "band_gap_eV": 0.0, "magnetic_order_without_4f_moments": "none"}, "measured": ["Measured at an unlisted temperature: a = 4.040 Å (Erdmann and Keller, Journal of Solid State Chemistry 7, 40, 1973; COD 1523571). The relaxed volume is 6.0% larger."], "notes_on_the_results": {"notes": ["Relaxed TmPt₃: space group Pm-3m, 4 atoms in the primitive cell, 17.47 Å³ per atom, 17.92 g/cm³", "Neighbours: Tm has 12 Pt at 2.91 Å [cuboctahedron]. Pt has 4 Tm at 2.91 Å and 8 Pt at 2.91 Å [cuboctahedron].", "Formation energy: −1.093 eV per atom, from hcp Tm (space group P6_3/mmc, with weak ferromagnetic 5d moments in LAK) and fcc Pt (space group Fm-3m, ferromagnetic in LAK, unlike the real metal).", "Magnetism: no moments. Tm's 4f moment is left out, since its 4f electrons are held in the core.", "This is the lowest state found from eight collinear starts. On the structure relaxed from parallel spins, rougher runs with fewer k-points give the states these energies in meV per Pt: parallel, −0.8; no moments, 0. With each relaxed and with the full k-points, the lowest of them loses its moments.", "Band gap (LAK): none, so it is a metal. The density of states at the Fermi level, averaged over about 0.1 eV, is 0.74 per eV per atom."]}, "run_times": {"this_calculation": ["VASP, LAK single point, 10 runs (light settings): from 33 s (4 atoms, 5×5×5 k-mesh, spin-polarised) to 3.3 min (8 atoms, 6×6×6 k-mesh, spin-polarised) on 4 vCPUs (AMD EPYC), summing to 17 min.", "The learned potential PET-OMat, finite-difference Hessian to precondition DFT's relaxation, 4 runs (4 atoms): 9 to 10 s each on 4 vCPUs (AMD EPYC), summing to 37 s.", "VASP, LAK relaxation, 2 runs (4 atoms, 3 steps): 1.8 min (500 k-points) and 3.8 min (1,458 k-points) on 4 vCPUs (AMD EPYC).", "VASP, LAK relaxation, 2 runs (4 atoms, 1,458 k-points, spin-polarised, 3 steps): 5.9 to 6.4 min each on 16 vCPUs (AMD EPYC).", "VASP, LAK single point with band energies (4 atoms, 686 k-points, bands at 78 k-points): 95 s on 4 vCPUs (AMD EPYC).", "Together these used 4.9 vCPU-hours."]}}